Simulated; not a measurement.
{"formula": "La2RhPd3Sb4", "space_group": "P-4m2", "property": "plasma frequency and Fermi velocity", "method": {"name": "r²SCAN", "program": "The DFT code and BoltzTraP2 26.3.1", "known_error": "In our tests on 28 metals, its plasma frequencies missed the measured ones by 13% in the median and were mostly too high, most of all in the magnets Fe and FeSn, at 1.7 and 2.6 times the measured."}, "notes": ["BoltzTraP2 interpolated the bands from 1470 irreducible k-points. The sums over the Fermi surface are at 300 K, without spin–orbit coupling. The plasma frequency is Drude's, unscreened. All electrons are taken to have one mean free path λ, which isn't calculated. Correlations that make electrons heavier are left out."], "structure": {"cell": {"a": 4.646, "c": 10.529}, "sites": [["La", "2g", 0, 0.5, 0.2397], ["Rh", "1a", 0, 0, 0], ["Pd", "1b", 0.5, 0.5, 0], ["Pd", "2g", 0, 0.5, 0.6277], ["Sb", "1c", 0.5, 0.5, 0.5], ["Sb", "1d", 0, 0, 0.5], ["Sb", "2g", 0, 0.5, 0.8754]], "relaxed_in": "r²SCAN", "starting_structure": "a calculated one from the Alexandria database"}, "values": {"plasma_frequency_eV": 3.59, "rms_fermi_velocity_1e5_m_per_s": 5.17, "resistivity_times_mean_free_path_1e-16_ohm_m2": 20.8, "lowest_plasma_frequency_eV": 2.78, "highest_plasma_frequency_eV": 3.94, "resistivity_times_mean_free_path_along_best_axis_1e-16_ohm_m2": 17.1, "resistivity_times_mean_free_path_along_worst_axis_1e-16_ohm_m2": 36.9}, "ground_state": {"method": "r²SCAN", "program": "dft", "energy_above_hull_meV_per_atom": 46, "magnetic_order": "none"}, "notes_on_the_results": {"notes": ["The plasma frequency is 3.94 eV in the ab plane and 2.78 along c, with a root mean square of 3.59. On their own k-mesh, these sums have 0.42 states per eV and atom at the Fermi level.", "The resistivity times λ is 17.1 × 10⁻¹⁶ Ω m² in the ab plane and 36.9 along c, with a harmonic mean of 20.8."]}, "run_times": {"this_property": ["r²SCAN single point with band energies (10 atoms, 196 k-points, bands at 40 k-points): 32 s on 4 vCPUs (AMD EPYC).", "r²SCAN single point with band energies, 9 runs (10 atoms, 196 k-points): from 15 s (bands at 105 k-points) to 46 s (bands at 735 k-points) on 16 vCPUs (AMD EPYC), summing to 5.5 min.", "BoltzTraP2, band interpolation and Boltzmann transport, 5 runs (10 atoms, 6 bands): from 3 s (40 irreducible k-points) to 17 s (1,470 irreducible k-points) on 4 vCPUs (AMD EPYC), summing to 34 s.", "Together these used 92 vCPU-minutes."]}}